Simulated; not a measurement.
{"formula": "Yb2(CN2)3", "space_group": "R-3c", "property": "magnetic ordering temperature, exchange couplings and magnons", "method": {"name": "r²SCAN fit to collinear orders' energies, with a classical Monte Carlo", "program": "The DFT code and UppASD 6.0.2", "known_error": "Our tests had too few crystals with such spins to give its error."}, "notes": ["These values belong to the calculated collinear order, which may well not be the real one, and another order would have others.", "The couplings are from the energies of collinear orders, with the relaxed crystal held. 12 runs were made, in cells of up to 44 atoms. The k-meshes have 32 to 64 points. The order's distortion, which is averaged out of the structure, is left out of these runs too. It lowers the calculated order, so the model can understate that order's stability and its ordering temperature.", "The Curie–Weiss temperature is much rougher than an ordering temperature, and can have the wrong sign where couplings compete.", "With the same couplings, quantum spins S would have mean-field and Curie–Weiss temperatures (S + 1)/S times as large as these classical ones.", "The remaining notes are on the crystal's structure and ground state.", "r²SCAN binds trivalent Yb too weakly, by about 0.6 eV for each Yb atom beyond its usual error, and divalent YbCl₂ by 0.4, in our tests against measurement. It also puts Yb's filled 4f levels too high, which narrows the gap of a compound of divalent Yb or closes it.", "Beside the open 4f shell of trivalent Ce, Eu or Yb, the gap in r²SCAN usually opens at the 4f levels, and was 4 to 8 times too narrow in our tests on five oxides.", "r²SCAN can choose the wrong magnetic order, or give one to a crystal that really has none."], "caution": "Some of these results are doubtful; see the notes after them.", "structure": {"cell": {"a": 6.293, "c": 29.728}, "sites": [["Yb", "12c", 0, 0, 0.1641], ["C", "18e", 0.2968, 0, 0.25], ["N", "36f", 0.0049, 0.4076, 0.9557]], "relaxed_in": "r²SCAN", "starting_structure": "a calculated one from the Materials Project"}, "values": {"curie_temperature_K": null}, "ground_state": {"method": "r²SCAN", "program": "dft", "energy_above_hull_meV_per_atom": 0, "magnetic_order": "ferromagnetic", "kind_of_order_is_decided_in_this_method": false}, "notes_on_the_results": {"notes": ["Those differ slightly, which adds to the error of any difference between the runs, and can by itself fail a check.", "Because of the f moments of Yb, none of the figures below is given as a value.", "They are fitted to E = −Σ J e·e over pairs of unit vectors, so a positive J favours parallel spins. There are 6 couplings, out to 7.3 Å, which take in those of longer bonds. Of the couplings, 1 is too small to tell from none, and taken as none. The fit misses the energies by 2.1 meV per spin, where those energies span 48 meV per spin. So large a misfit could hide weak couplings that matter, so the results are rough. The spins are Yb 1.0 μB, by the orders' net moments. Spin–orbit coupling is left out, and the functional describes the f moments of Yb badly, so what follows may be far from the truth.", "The chief couplings in meV, each with the first atom's number of such neighbours: Yb–Yb +9.8 (3 at 3.64 Å), +3.9 (1 at 5.11 Å), +1.2 (3 at 6.02 Å), −6.0 (6 at 6.29 Å), +3.3 (3 at 7.27 Å).", "All of one atom's couplings add up to: Yb +11.0 meV.", "Cooled in UppASD, the model ends in a spiral with a period of about 12 Å, 6.3 meV per spin below this order. That gain is 53.4% of the cooled state's energy. In that state the Yb–Yb pairs at 3.64 Å that are parallel in this order have a mean cosine of +0.29, and the Yb–Yb pairs at 6.29 Å that are parallel in this order have a mean cosine of −0.38.", "In a classical Monte Carlo (UppASD) the cooled state orders at 33 K, against 91 K in mean field. That state isn't the collinear order that was calculated. The Curie–Weiss temperature is +43 K for these classical spins.", "The remaining notes are on the crystal's structure and ground state.", "Learned potentials relaxed some other structures of this formula and put them higher, and DFT didn't calculate them, so one may still be lower.", "A distortion to a lower symmetry strains the crystal by up to 0.2% and shifts atoms by up to 0.02 Å, which is averaged out in the structure that is given."]}, "run_times": {"this_property": ["r²SCAN single point, 3 runs (22 atoms, 64 k-points, spin-polarised): 66 s to 1.9 min each on 4 vCPUs (AMD EPYC), summing to 4.8 min.", "r²SCAN single point, 4 runs (spin-polarised): from 29 s (22 atoms, 64 k-points) to 58 s (44 atoms, 49 k-points) on 16 vCPUs (AMD EPYC), summing to 3.2 min.", "r²SCAN single point, 5 runs (44 atoms, 32 k-points, spin-polarised): 22 to 43 s each on 16 vCPUs (AMD EPYC), summing to 2.5 min.", "UppASD, classical Heisenberg Monte Carlo temperature scan with the model's ground state (4 spins and 32 couplings per cell, supercells of some thousands of spins): 69 s on 16 vCPUs (AMD EPYC).", "Together these used 2.1 vCPU-hours."]}}